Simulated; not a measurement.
{"formula": "K3Ac2NpSe6", "space_group": "C2/m", "property": "effective masses", "method": {"name": "r²SCAN+rVV10 without spin–orbit coupling or phonons, as the bare bands' conductivity masses, averaged over each edge's carriers at 300 K", "program": "The DFT code and BoltzTraP2 26.3.1"}, "notes": ["A carrier's mass is the harmonic mean over directions.", "The distance to the next band is the least at one k-point, among the states within 0.1 eV of the edge.", "The moments are held in their order, which a real crystal may have lost at 300 K. Another order, even of nearly the same energy, can halve or double a heavy mass.", "Values are capped at 50 mₑ. A heavier mass is only rough, and the interpolation's noise can make it far too light.", "In reality an actinide's 5f bands are much changed by spin–orbit coupling and by correlation, which are left out, so the figures for any edge that is made of them are only a rough guide.", "The remaining notes are on the crystal's structure and ground state.", "A partly filled 5f shell has several states in r²SCAN, and a calculation can end in one that is up to 0.1 eV per atom above the lowest, with another gap and another ranking of the magnetic orders.", "The ground state's moments on neptunium are the spins alone, without the orbital moments that spin–orbit coupling brings. The real moments on neptunium, and their order, may be quite different, or they may vanish.", "r²SCAN puts the filled 5f levels of neptunium too high and the empty ones too low, so the real gap may be much wider than r²SCAN's.", "With spin–orbit coupling a gap in r²SCAN+rVV10 is usually too narrow, so it needn't be nearer the real one than the gap without.", "r²SCAN+rVV10 can choose the wrong magnetic order, or give one to a crystal that really has none."], "caution": "Some of these results are doubtful; see the notes after them.", "values": {"electron_mass_mₑ": 0.69, "electron_masses_by_direction_mₑ": {"along b": 0.54, "normal to the bc plane": 0.78, "along c": 0.83}, "electron_density_of_states_mass_mₑ": 1.5, "effective_density_of_conduction_states_at_300_K_per_cm3": 4.5e+19, "distance_to_the_next_conduction_band_of_its_spin_eV": 0.07, "hole_mass_mₑ": 11, "hole_masses_by_direction_mₑ": {"along a": 4.2, "along b": 41, "normal to the ab plane": "over 50"}, "hole_density_of_states_mass_mₑ": 8.5, "effective_density_of_valence_states_at_300_K_per_cm3": 6.2e+20, "distance_to_the_next_valence_band_of_its_spin_eV": 0.0}, "structure": {"cell": {"a": 7.748, "b": 13.42, "c": 7.997, "beta": 108.92}, "sites": [["K", "2a", 0, 0, 0], ["K", "4g", 0, 0.3321, 0], ["Ac", "4h", 0, 0.1668, 0.5], ["Np", "2d", 0, 0.5, 0.5], ["Se", "4i", 0.2522, 0, 0.7184], ["Se", "8j", 0.2335, 0.3392, 0.7192]], "relaxed_in": "r²SCAN+rVV10", "starting_structure": "a calculated one from the Alexandria database"}, "ground_state": {"method": "r²SCAN+rVV10", "program": "dft", "energy_above_hull_meV_per_atom": 6, "magnetic_order": "antiferromagnetic"}, "notes_on_the_results": {"notes": ["Holes: 4.25 mₑ along a, 41.4 along b and 650 normal to the ab plane, with a harmonic mean of 11.5. Their density-of-states mass, with all bands and valleys, is 8.52 mₑ. At the edge's own wavevector, the next band of its spin lies 0.09 eV lower. Among the states within 0.1 eV of the edge, that vertical distance falls to zero.", "The magnetic cell is twice as large as the crystal's primitive cell. That folds the bands, so the next band can be the same one, brought from another wavevector.", "The remaining notes are on the crystal's structure and ground state.", "The ground state's band edges weren't searched for again with spin–orbit coupling, so its gap with that may be too wide."], "on_the_method": {"known_error": "We have no test on magnets or on bands as narrow as its holes', whose masses depend strongly on the functional, and whose real carriers often hop as small polarons."}}, "run_times": {"this_property": ["r²SCAN+rVV10 single point with band energies, 6 runs (24 atoms, 54 k-points, spin-polarised): from 9.8 min (bands at 261 k-points) to 24 min (bands at 320 k-points) on 16 vCPUs, summing to 95 min.", "BoltzTraP2, band interpolation and Boltzmann transport (24 atoms, 20 bands, 504 irreducible k-points): 14 s on 4 vCPUs (AMD EPYC).", "Together these used 25 vCPU-hours."]}}